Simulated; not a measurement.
{"formula": "GaTeI7", "space_group": "Pc", "property": "electric field gradients and quadrupole couplings", "method": {"name": "r²SCAN+rVV10", "program": "dft", "known_error": "In our tests on 74 crystals, 83 quadrupole couplings of various elements lay typically 10% from the measured ones, and within 25% four times in five, though small ones can be far off."}, "notes": ["The gradients are for atoms at rest. Vzz is the tensor's principal value of largest size. A coupling is the size of eQVzz/h, for the isotope's tabulated quadrupole moment Q (Stone, IAEA, INDC(NDS)-0833, 2021). A site's number counts its element's sites in the structure's order.", "Spin–orbit coupling is left out, which can move the gradients at and beside Te and I. In our tests it moved some heavy elements' by next to nothing, and Bi's in Bi₂Se₃ by over half.", "The remaining notes are on the crystal's structure and ground state.", "With spin–orbit coupling a gap in r²SCAN+rVV10 is usually too narrow, so it needn't be nearer the real one than the gap without."], "caution": "Some of these results are doubtful; see the notes after them.", "structure": {"cell": {"a": 7.197, "b": 7.12, "c": 16.123, "beta": 102.52}, "sites": [["Ga", "2a", 0, 0.0148, 0], ["Te", "2a", 0.2767, 0.4211, 0.1536], ["I", "2a", 0.1404, 0.363, 0.7675], ["I", "2a", 0.3381, 0.1286, 0.9986], ["I", "2a", 0.4902, 0.1767, 0.2694], ["I", "2a", 0.572, 0.3595, 0.6276], ["I", "2a", 0.7713, 0.1725, 0.8748], ["I", "2a", 0.9076, 0.1272, 0.1377], ["I", "2a", 0.9722, 0.3402, 0.4826]], "relaxed_in": "r²SCAN+rVV10", "starting_structure": "a calculated one from the Materials Project"}, "values": {"sites": {"Ga": {"Vzz_1e21_V_per_m2": -1.06, "asymmetry": 0.5, "isotope": "69Ga", "quadrupole_coupling_size_MHz": 4.38, "highest_NQR_line_MHz": 2.28}, "Te": {"Vzz_1e21_V_per_m2": -21.6, "asymmetry": 0.38}, "I1": {"Vzz_1e21_V_per_m2": 101, "asymmetry": 0.04, "Vzz_axis": "towards a neighbouring Te", "isotope": "127I", "quadrupole_coupling_size_MHz": 1682, "highest_NQR_line_MHz": 504}, "I2": {"Vzz_1e21_V_per_m2": 50.3, "asymmetry": 0.7, "Vzz_axis": "towards a neighbouring Ga", "isotope": "127I", "quadrupole_coupling_size_MHz": 836, "highest_NQR_line_MHz": 233}, "I3": {"Vzz_1e21_V_per_m2": 112, "asymmetry": 0.01, "Vzz_axis": "towards a neighbouring Te", "isotope": "127I", "quadrupole_coupling_size_MHz": 1859, "highest_NQR_line_MHz": 558}, "I4": {"Vzz_1e21_V_per_m2": 99.5, "asymmetry": 0.03, "Vzz_axis": "towards a neighbouring Te", "isotope": "127I", "quadrupole_coupling_size_MHz": 1655, "highest_NQR_line_MHz": 496}, "I5": {"Vzz_1e21_V_per_m2": 50.3, "asymmetry": 0.4, "Vzz_axis": "towards a neighbouring Ga", "isotope": "127I", "quadrupole_coupling_size_MHz": 837, "highest_NQR_line_MHz": 244}, "I6": {"Vzz_1e21_V_per_m2": 48.2, "asymmetry": 0.84, "Vzz_axis": "towards a neighbouring Ga", "isotope": "127I", "quadrupole_coupling_size_MHz": 802, "highest_NQR_line_MHz": 218}, "I7": {"Vzz_1e21_V_per_m2": 57.2, "asymmetry": 0.31, "Vzz_axis": "towards a neighbouring Ga", "isotope": "127I", "quadrupole_coupling_size_MHz": 952, "highest_NQR_line_MHz": 280}}}, "ground_state": {"method": "r²SCAN+rVV10", "program": "dft", "energy_above_hull_meV_per_atom": 4, "magnetic_order": "none"}, "notes_on_the_results": {"notes": ["By Löwdin's projections, I1's p orbital along the axis of Vzz holds 1.24 electrons, and the two across it 1.93 each on average; I3's p orbital along the axis of Vzz holds 1.19 electrons, and the two across it 1.94 each on average; I4's p orbital along the axis of Vzz holds 1.25 electrons, and the two across it 1.94 each on average. These counts move charge from anions to cations, so they compare only between sites with like neighbours, and to about 0.03 electron. In our tests such counts followed large changes of a gradient, but not always those of about 10%.", "Where the asymmetry is near 1, Vzz's sign and axis say little.", "The remaining notes are on the crystal's structure and ground state.", "The ground state's band edges weren't searched for again with spin–orbit coupling, so its gap with that may be too wide.", "In our tests on crystals of molecules, so narrow a gap in r²SCAN+rVV10 was typically 25 to 40% narrower than HSE06's, which may itself be too narrow."]}, "run_times": {"this_property": ["r²SCAN+rVV10 single point with electric field gradients (18 atoms, 60 k-points): 69 s on 16 vCPUs (Intel Xeon).", "r²SCAN+rVV10 single point (18 atoms, 60 k-points): 89 s on 16 vCPUs (Intel Xeon).", "Together these used 42 vCPU-minutes."]}}